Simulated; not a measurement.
{"formula": "GdIn3", "space_group": "Pm-3m", "property": "relaxed structure and ground state", "method": {"name": "rev-vdW-DF2", "program": "VASP 6.6.1", "in_general": "The crystal is relaxed with density functional theory in VASP, a plane-wave PAW code, using rev-vdW-DF2, a nonlocal van der Waals functional, with spin. DFT starts from a learned potential's guess (PET-MAD or PET-OMat) where that lies near the starting structure, and from the starting structure too where the guess goes far. A few collinear magnetic orders are tried wherever a moment survives, and the relaxation keeps the starting symmetry unless such an order lowers it. All this is at 0 K, for perfectly ordered crystals, without zero-point energy, spin–orbit coupling or a Hubbard U. VASP gives the energies, forces and stresses, and our own optimiser moves the atoms and the cell, with the stress corrected for the finite cutoff."}, "values": {"volume_Å3_per_atom": 24.88, "density_g_per_cm3": 8.37, "formation_energy_eV_per_atom": -0.465, "band_gap_eV": 0.0, "magnetic_order": "antiferromagnetic", "net_spin_moment_μB_per_formula_unit": 0.0, "largest_atomic_spin_moment_μB": 7.0}, "structure": {"cell": {"a": 4.634}, "sites": [["Gd", "1a", 0, 0, 0], ["In", "3c", 0, 0.5, 0.5]], "relaxed_in": "rev-vdW-DF2", "starting_structure": "a calculated one from the Materials Project", "before_relaxation": {"space_group": "Pm-3m", "cell": {"a": 4.639}, "sites": [["Gd", "1a", 0, 0, 0], ["In", "3c", 0, 0.5, 0.5]]}}, "notes_on_the_results": {"notes": ["Relaxed GdIn₃: space group Pm-3m, 4 atoms in the primitive cell, 24.88 Å³ per atom, 8.37 g/cm³", "Neighbours: Gd has 12 In at 3.28 Å [cuboctahedron]. In has 4 Gd at 3.28 Å and 8 In at 3.28 Å [cuboctahedron].", "Formation energy: −0.465 eV per atom, from hcp Gd (space group P6_3/mmc, antiferromagnetic in rev-vdW-DF2, unlike the real metal) and tetragonal In (space group I4/mmm).", "Magnetism: antiferromagnetic, with no net moment. Spins are opposed in 1/3 of the Gd–Gd pairs at 4.63 Å and in 2/3 at 6.55 Å. The spins form alternating (100) layers, 4.6 Å apart. The moments within atomic spheres, whose radii are about 0.4 of each atom's shortest bond and so grow with it, are Gd ±7.00 μB.", "This is the lowest state found from four collinear starts. On the structure relaxed from parallel spins, rougher runs with fewer k-points give the states these energies in meV per Gd, by the share of Gd–Gd pairs that are opposed: this order (1/3 at 4.63 Å), −15.8; 2/3 at 4.63 Å, −14.8; parallel, 0; all at 4.63 Å, +0.5. With the full k-points, and relaxed only where that promised a gain, this state lies 13.4 meV per Gd below parallel spins. Relaxing this order promised next to no gain, so its structure is the one to which the parallel start relaxed.", "Band gap (rev-vdW-DF2): none, so it is a metal. The density of states at the Fermi level, averaged over about 0.1 eV, is 0.58 per eV per atom."]}, "run_times": {"this_calculation": ["VASP, rev-vdW-DF2 single point, 6 runs (spin-polarised): from 28 s (4 atoms, 54 k-points, light settings) to 6.5 min (8 atoms, 512 k-points) on 16 vCPUs, summing to 16 min.", "The learned potential PET-OMat, finite-difference Hessian to precondition DFT's relaxation, 2 runs (4 atoms): 6 to 10 s each on 4 vCPUs (AMD EPYC).", "VASP, rev-vdW-DF2 relaxation, 2 runs (4 atoms, spin-polarised, 3 steps): 1.7 min (256 k-points) and 3.9 min (1,024 k-points) on 16 vCPUs (Intel Xeon).", "VASP, rev-vdW-DF2 single point with band energies (8 atoms, 512 k-points, bands at 65 k-points, spin-polarised): 8.5 min on 16 vCPUs (AMD EPYC).", "Together these used 8.0 vCPU-hours."]}}